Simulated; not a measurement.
{"formula": "C26H20Mn2N4O12P2", "space_group": "P-1", "property": "refractive index and optical absorption", "method": {"name": "r²SCAN+rVV10 by independent particles, moved to HSE06's gap, without excitons, local fields, phonons or spin–orbit coupling", "program": "dft", "known_error": "We have no test on magnets, and in our tests on 54 other crystals with direct gaps over 1.2 eV, it missed the refractive index measured below the gap by 3% on average."}, "notes": ["The onsets share the error of HSE06's gap. In our tests on eight chalcogenides of divalent manganese, HSE06 missed the measured gap by 0.3 eV on average, and was about 1 eV too narrow in the one oxide.", "Coordinates of k are in the reciprocal axes of the conventional cell.", "The remaining notes are on the crystal's structure and ground state.", "Without a U, the gap in r²SCAN+rVV10 of a compound with moments on an open d shell can be several times too narrow.", "r²SCAN+rVV10 can choose the wrong magnetic order, or give one to a crystal that really has none."], "caution": "Some of these results are doubtful; see the notes after them.", "values": {"refractive_index_at_long_wavelengths": 1.76, "electronic_permittivity": 3.09, "refractive_index_at_589_nm": 1.8, "refractive_index_at_589_nm_by_polarisation": {"at 32° from a": 1.54, "at 55° from c": 1.84, "at 46° from c": 2.0}, "birefringence_at_long_wavelengths": 0.401, "birefringence_at_589_nm": 0.455, "abbe_number": 22, "onset_of_direct_absorption_at_1_per_μm_eV": 4.31, "onset_above_band_gap_eV": 1.43, "onset_of_direct_absorption_at_10_per_μm_eV": 4.75, "direct_absorption_at_589_nm_per_μm": 0, "efficiency_of_an_ideal_solar_cell_0.5_μm_thick_by_direct_absorption_percent": 1.5}, "structure": {"cell": {"a": 7.606, "b": 9.397, "c": 10.616, "alpha": 113.85, "beta": 91.49, "gamma": 102.43}, "sites": [["N", "2i", 0.1005, 0.2005, 0.3079], ["N", "2i", 0.3286, 0.3821, 0.2077], ["H", "2i", 0.0198, 0.3663, 0.6948], ["H", "2i", 0.0787, 1.0096, 0.7188], ["H", "2i", 0.1363, 0.9106, 0.47], ["H", "2i", 0.1464, 0.5303, 0.9395], ["H", "2i", 0.2253, 0.6314, 0.7335], ["H", "2i", 0.2904, 0.8918, 0.2084], ["H", "2i", 0.3843, 0.3028, 0.811], ["H", "2i", 0.4245, 0.7991, 0.6397], ["H", "2i", 0.4355, 0.1725, 0.5622], ["H", "2i", 0.4602, 0.4082, 0.05], ["Mn", "2i", 0.1923, 0.1236, 0.0964], ["C", "2i", 0.0119, 0.889, 0.644], ["C", "2i", 0.041, 0.3212, 0.5864], ["C", "2i", 0.0445, 0.833, 0.5051], ["C", "2i", 0.1567, 0.4207, 0.5377], ["C", "2i", 0.1826, 0.3539, 0.3961], ["C", "2i", 0.2469, 0.5835, 0.625], ["C", "2i", 0.3008, 0.4507, 0.3421], ["C", "2i", 0.3561, 0.6756, 0.5729], ["C", "2i", 0.3853, 0.6121, 0.4306], ["C", "2i", 0.4393, 0.4699, 0.1572], ["C", "2i", 0.4741, 0.3681, 0.7641], ["C", "2i", 0.4847, 0.0162, 0.9349], ["C", "2i", 0.4981, 0.7027, 0.3726], ["P", "2i", 0.0529, 0.7416, 0.0668], ["O", "2i", 0.0266, 0.881, 0.0346], ["O", "2i", 0.1185, 0.3608, 0.9191], ["O", "2i", 0.1601, 0.6462, 0.9508], ["O", "2i", 0.1809, 0.8145, 0.2103], ["O", "2i", 0.3614, 0.0826, 0.9291], ["O", "2i", 0.4106, 0.0287, 0.1559]], "relaxed_in": "r²SCAN+rVV10", "starting_structure": "a measured one from the Crystallography Open Database"}, "ground_state": {"method": "r²SCAN+rVV10", "program": "dft", "energy_above_hull_meV_per_atom": 177, "magnetic_order": "antiferromagnetic"}, "notes_on_the_results": {"notes": ["Every transition is moved up by 1.61 eV, which makes the least direct gap 2.89 eV, as in HSE06. That is also its band gap, to within 0.02 eV.", "The transition across r²SCAN+rVV10's least direct gap, at the zone-boundary point k = (0, 0.5, 0), is forbidden or nearly so: its Kane energy 2|p|²/m is under 0.01 eV. The first transition at that point whose mean Kane energy is 1 eV or more lies 2.29 eV higher.", "Direct absorption that is under 1 per μm, but can still matter in a thick piece, begins at the least direct gap of 2.89 eV.", "Some polarisation reaches 1 per μm at 3.29 eV, and each has done so by 4.62 eV. But they don't all reach it at once until 4.83 eV.", "Up to 10 eV, the mean ε₂, smoothed, has peaks of 7.2 at 5.4 eV, 2.3 at 6.4 eV, 1.1 at 7.9 eV and 1.3 at 8.6 eV.", "Sunlight (AM1.5G) offers 2.6 mA/cm² above the band gap of 2.88 eV, of which a film 500 nm thick on a mirror, with no reflection at its front, absorbs 0.6. With only the radiative loss of a perfect absorber with that gap, a film's efficiency would be 1.5%. That is as uncertain as the absorption near the edge.", "The shift exceeds the gap that it corrects, so the strength of the absorption near the edge is uncertain. Where that absorption is strong, the index is uncertain too, even at long wavelengths. In a magnet one shift for all transitions is crude, and those within an ion's own shell, which colour many such crystals, are missing. Local fields would lower the index and the absorption most for light polarised perpendicular to its chains."]}, "run_times": {"this_property": ["HSE06 single point with band energies (66 atoms, 12 k-points, bands at 6 k-points, spin-polarised): 2.4 min on 32 vCPUs (AMD EPYC).", "r²SCAN+rVV10 single point with independent-particle optics, 2 runs (66 atoms, 64 k-points, spin-polarised): 5.4 min (1 k-point for the optics, 89 empty bands) and 2.7 h (171 empty bands) on 16 vCPUs (AMD EPYC).", "Together these used 47 vCPU-hours."]}}